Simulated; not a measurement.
{"formula": "C8H12MnN10O2", "space_group": "Cc", "property": "electric field gradients and quadrupole couplings", "method": {"name": "r²SCAN+rVV10", "program": "dft", "known_error": "In our tests on 74 crystals, none a known magnet or with a U, 83 quadrupole couplings lay typically 10% from the measured ones, but small ones can be far off, and in four salts with nearly degenerate d orbitals Fe's Mössbauer splittings were mostly 1.6 to 3 times too large."}, "notes": ["The gradients are for atoms at rest. Vzz is the tensor's principal value of largest size. A coupling is the size of eQVzz/h, for the isotope's tabulated quadrupole moment Q (Stone, IAEA, INDC(NDS)-0833, 2021). A site's number counts its element's sites in the structure's order.", "The gradients are those of the magnetic state, whose order, uneven filling of the orbitals or slight distortion can give a site a gradient or an asymmetry that the structure's symmetry forbids. Where it makes a site's atoms differ, the largest is given. An NQR line leaves out the hyperfine field of that order, which would split it.", "Our tests had no ²H, and no ¹⁴N in a molecule. Where water or a CH₃, NH₃ or NH₄ group turns, a measured coupling is an average, and can be far smaller.", "The remaining notes are on the crystal's structure and ground state.", "Without a U, the gap in r²SCAN+rVV10 of a compound with moments on an open d shell can be several times too narrow.", "r²SCAN+rVV10 can choose the wrong magnetic order, or give one to a crystal that really has none."], "caution": "Some of these results are doubtful; see the notes after them.", "structure": {"cell": {"a": 9.279, "b": 18.164, "c": 8.326, "beta": 114.25}, "sites": [["Mn", "4a", 0.0005, 0.1328, -0.0015], ["C", "4a", 0.0081, 0.0165, 0.6979], ["C", "4a", 0.0159, 0.442, 0.8331], ["C", "4a", 0.1566, 0.445, 0.7819], ["C", "4a", 0.2856, 0.4909, 0.913], ["C", "4a", 0.2929, 0.2326, 0.2844], ["C", "4a", 0.3386, 0.1778, 0.7339], ["C", "4a", 0.3508, 0.2274, 0.5959], ["C", "4a", 0.4854, 0.1809, 0.907], ["O", "4a", 0.2927, 0.4416, 0.3954], ["O", "4a", 0.3971, 0.2919, 0.6287], ["N", "4a", 0.0619, 0.0521, 0.2105], ["N", "4a", 0.0894, 0.0549, 0.8453], ["N", "4a", 0.1823, 0.0551, 0.3712], ["N", "4a", 0.1993, 0.0074, 0.951], ["N", "4a", 0.2079, 0.2069, 0.1216], ["N", "4a", 0.2255, 0.2573, 0.0126], ["N", "4a", 0.304, 0.1967, 0.4339], ["N", "4a", 0.3169, 0.3093, 0.1052], ["N", "4a", 0.3625, 0.2959, 0.2783], ["N", "4a", 0.3881, 0.4532, 0.0541], ["H", "4a", 0.0112, 0.2624, 0.4527], ["H", "4a", 0.0882, 0.3426, 0.3934], ["H", "4a", 0.0489, 0.4152, 0.9609], ["H", "4a", 0.1212, 0.4707, 0.6529], ["H", "4a", 0.2001, 0.3895, 0.7762], ["H", "4a", 0.2368, 0.1974, 0.7566], ["H", "4a", 0.2639, 0.1424, 0.4184], ["H", "4a", 0.3127, 0.1215, 0.6842], ["H", "4a", 0.3659, 0.3974, 0.0622], ["H", "4a", 0.4186, 0.0884, 0.2344], ["H", "4a", 0.4644, 0.1495, 1.0069], ["H", "4a", 0.4721, 0.0028, 0.3394]], "relaxed_in": "r²SCAN+rVV10", "starting_structure": "a measured one from the Crystallography Open Database"}, "values": {"sites": {"Mn": {"Vzz_1e21_V_per_m2": -3.32, "asymmetry": 0.61, "Vzz_axis": "towards a neighbouring N", "isotope": "55Mn", "quadrupole_coupling_size_MHz": 26.5, "highest_NQR_line_MHz": 7.47}, "C1": {"Vzz_1e21_V_per_m2": -0.86, "asymmetry": 0.77}, "C2": {"Vzz_1e21_V_per_m2": 1.23, "asymmetry": 0.1}, "C3": {"Vzz_1e21_V_per_m2": -0.99, "asymmetry": 0.9}, "C4": {"Vzz_1e21_V_per_m2": 3.83, "asymmetry": 0.74}, "C5": {"Vzz_1e21_V_per_m2": -0.79, "asymmetry": 0.88}, "C6": {"Vzz_1e21_V_per_m2": 1.06, "asymmetry": 0.71}, "C7": {"Vzz_1e21_V_per_m2": 3.87, "asymmetry": 0.74}, "C8": {"Vzz_1e21_V_per_m2": 1.09, "asymmetry": 0.17}, "O1": {"Vzz_1e21_V_per_m2": -14.2, "asymmetry": 0.38, "isotope": "17O", "quadrupole_coupling_size_MHz": 8.77, "highest_NQR_line_MHz": 2.56}, "O2": {"Vzz_1e21_V_per_m2": -13.8, "asymmetry": 0.43, "isotope": "17O", "quadrupole_coupling_size_MHz": 8.53, "highest_NQR_line_MHz": 2.47}, "N1": {"Vzz_1e21_V_per_m2": 6.32, "asymmetry": 0.83, "isotope": "14N", "quadrupole_coupling_size_MHz": 3.13, "highest_NQR_line_MHz": 2.99}, "N2": {"Vzz_1e21_V_per_m2": 6.29, "asymmetry": 0.89, "isotope": "14N", "quadrupole_coupling_size_MHz": 3.11, "highest_NQR_line_MHz": 3.03}, "N3": {"Vzz_1e21_V_per_m2": -8.07, "asymmetry": 0.73, "isotope": "14N", "quadrupole_coupling_size_MHz": 3.99, "highest_NQR_line_MHz": 3.72}, "N4": {"Vzz_1e21_V_per_m2": -9.27, "asymmetry": 0.47, "isotope": "14N", "quadrupole_coupling_size_MHz": 4.58, "highest_NQR_line_MHz": 3.98}, "N5": {"Vzz_1e21_V_per_m2": 6.23, "asymmetry": 0.83, "isotope": "14N", "quadrupole_coupling_size_MHz": 3.08, "highest_NQR_line_MHz": 2.95}, "N6": {"Vzz_1e21_V_per_m2": -9.2, "asymmetry": 0.49, "isotope": "14N", "quadrupole_coupling_size_MHz": 4.55, "highest_NQR_line_MHz": 3.97}, "N7": {"Vzz_1e21_V_per_m2": -6.2, "asymmetry": 0.79, "isotope": "14N", "quadrupole_coupling_size_MHz": 3.07, "highest_NQR_line_MHz": 2.91}, "N8": {"Vzz_1e21_V_per_m2": -8.04, "asymmetry": 0.74, "isotope": "14N", "quadrupole_coupling_size_MHz": 3.97, "highest_NQR_line_MHz": 3.72}, "N9": {"Vzz_1e21_V_per_m2": 6.3, "asymmetry": 0.86, "isotope": "14N", "quadrupole_coupling_size_MHz": 3.12, "highest_NQR_line_MHz": 3.0}, "N10": {"Vzz_1e21_V_per_m2": -6.08, "asymmetry": 0.8, "isotope": "14N", "quadrupole_coupling_size_MHz": 3.01, "highest_NQR_line_MHz": 2.85}, "H1": {"Vzz_1e21_V_per_m2": 2.82, "asymmetry": 0.03, "isotope": "2H", "quadrupole_coupling_size_MHz": 0.195, "highest_NQR_line_MHz": 0.148}, "H2": {"Vzz_1e21_V_per_m2": 2.74, "asymmetry": 0.03, "isotope": "2H", "quadrupole_coupling_size_MHz": 0.19, "highest_NQR_line_MHz": 0.143}, "H3": {"Vzz_1e21_V_per_m2": 2.78, "asymmetry": 0.03, "isotope": "2H", "quadrupole_coupling_size_MHz": 0.192, "highest_NQR_line_MHz": 0.146}, "H4": {"Vzz_1e21_V_per_m2": 2.78, "asymmetry": 0.03, "isotope": "2H", "quadrupole_coupling_size_MHz": 0.192, "highest_NQR_line_MHz": 0.145}, "H5": {"Vzz_1e21_V_per_m2": 2.69, "asymmetry": 0.04, "isotope": "2H", "quadrupole_coupling_size_MHz": 0.186, "highest_NQR_line_MHz": 0.141}, "H6": {"Vzz_1e21_V_per_m2": 2.64, "asymmetry": 0.04, "isotope": "2H", "quadrupole_coupling_size_MHz": 0.182, "highest_NQR_line_MHz": 0.138}, "H7": {"Vzz_1e21_V_per_m2": 2.24, "asymmetry": 0.28, "isotope": "2H", "quadrupole_coupling_size_MHz": 0.155, "highest_NQR_line_MHz": 0.127}, "H8": {"Vzz_1e21_V_per_m2": 2.71, "asymmetry": 0.06, "isotope": "2H", "quadrupole_coupling_size_MHz": 0.188, "highest_NQR_line_MHz": 0.143}, "H9": {"Vzz_1e21_V_per_m2": 2.26, "asymmetry": 0.28, "isotope": "2H", "quadrupole_coupling_size_MHz": 0.156, "highest_NQR_line_MHz": 0.128}, "H10": {"Vzz_1e21_V_per_m2": 2.82, "asymmetry": 0.05, "isotope": "2H", "quadrupole_coupling_size_MHz": 0.195, "highest_NQR_line_MHz": 0.148}, "H11": {"Vzz_1e21_V_per_m2": 2.84, "asymmetry": 0.03, "isotope": "2H", "quadrupole_coupling_size_MHz": 0.196, "highest_NQR_line_MHz": 0.149}, "H12": {"Vzz_1e21_V_per_m2": 2.81, "asymmetry": 0.03, "isotope": "2H", "quadrupole_coupling_size_MHz": 0.194, "highest_NQR_line_MHz": 0.147}}}, "ground_state": {"method": "r²SCAN+rVV10", "program": "dft", "energy_above_hull_meV_per_atom": 203, "magnetic_order": "antiferromagnetic"}, "notes_on_the_results": {"notes": ["By Löwdin's projections, Mn's d orbitals hold 5.22 electrons, and dxy + dx²−y² − (dxz + dyz)/2 − dz² is −0.02, with z along the axis of Vzz. These counts move charge from anions to cations, so they compare only between sites with like neighbours, and to about 0.03 electron. A positive imbalance makes Vzz more positive, but uneven p orbitals, which aren't counted, often outweigh it.", "Where the asymmetry is near 1, Vzz's sign and axis say little.", "The remaining notes are on the crystal's structure and ground state.", "Its volume ends 7% smaller than in the measured structure from which it began."]}, "run_times": {"this_property": ["r²SCAN+rVV10 single point with electric field gradients (66 atoms, 64 k-points, spin-polarised): 3.1 min on 16 vCPUs (AMD EPYC).", "r²SCAN+rVV10 single point (66 atoms, 64 k-points, spin-polarised): 3.3 min on 16 vCPUs (AMD EPYC).", "Together these used 1.7 vCPU-hours."]}}